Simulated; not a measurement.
{"formula": "KHgMnCl5", "space_group": "C2/c", "property": "Bader charges", "method": {"name": "r²SCAN+U+rVV10 (U = 1.7 eV on Mn), with Bader's analysis of the density", "program": "our DFT code", "known_error": "In our tests on over 100 crystals, our DFT code's and VASP's mean charges of an element differed by 0.01 e in the median, and by about 0.3 e at most, in perchlorates, where our DFT code's match a calculation with all the electrons."}, "notes": ["Sites are numbered by element in the order of the structure's list, and are given only where an element's atoms differ by 0.05 e or more.", "A Bader charge is not an oxidation state: in a salt it's usually smaller, and in an alloy it also counts how the atoms share the space.", "Our own script averages the atoms' charges, and gives any maximum of the density on a bond between two like atoms of a non-metal or metalloid to those atoms.", "The values leave out spin–orbit coupling.", "The remaining notes are on the crystal's structure and ground state.", "In our tests on five chlorides and bromides, the gap in r²SCAN with a U was up to 1.5 eV too narrow.", "r²SCAN+U+rVV10 can choose the wrong magnetic order, or give one to a crystal that really has none."], "values": {"mean_charges_e": {"K": 0.88, "Hg": 0.97, "Mn": 1.41, "Cl": -0.65}, "charges_of_unlike_sites_e": {"Cl1": -0.48, "Cl2": -0.69, "Cl3": -0.71}, "mean_basin_volumes_Å3": {"K": 21.7, "Hg": 20.3, "Mn": 14.1, "Cl": 32.8}}, "structure": {"cell": {"a": 8.718, "b": 11.974, "c": 9.06, "beta": 111.17}, "sites": [["K", "4e", 0, 0.3537, 0.25], ["Hg", "4a", 0, 0, 0], ["Mn", "4e", 0, 0.6825, 0.25], ["Cl", "4e", 0, 0.0899, 0.25], ["Cl", "8f", 0.1303, 0.2053, 0.6169], ["Cl", "8f", 0.1769, 0.4327, 0.9544]], "relaxed_in": "r²SCAN+U+rVV10 (U = 1.7 eV on Mn)", "starting_structure": "a calculated one from the Alexandria database"}, "ground_state": {"method": "r²SCAN+U+rVV10", "program": "our DFT code", "energy_above_hull_meV_per_atom": 59, "magnetic_order": "antiferromagnetic"}, "run_times": {"this_property": ["Our DFT code, r²SCAN+U+rVV10 single point with Bader charges (32 atoms, 48 k-points, spin-polarised): 65 s on 16 vCPUs (Intel Xeon)."]}}